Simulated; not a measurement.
{"formula": "K2AcReO6", "space_group": "Fm-3m", "property": "Bader charges", "method": {"name": "r²SCAN, with Bader's analysis of the density", "program": "our DFT code", "known_error": "In our tests on over 100 crystals, our DFT code's and VASP's mean charges of an element differed by 0.01 e in the median, and by about 0.3 e at most, in perchlorates, where our DFT code's match a calculation with all the electrons."}, "notes": ["A Bader charge is not an oxidation state: in a salt it's usually smaller, and in an alloy it also counts how the atoms share the space.", "Our own script averages the atoms' charges, and gives any maximum of the density on a bond between two like atoms of a non-metal or metalloid to those atoms.", "The values leave out spin–orbit coupling.", "The remaining notes are on the crystal's structure and ground state.", "The gap in r²SCAN is typically 20 to 30% too narrow, by our tests."], "values": {"mean_charges_e": {"K": 0.87, "Ac": 2.3, "Re": 3.17, "O": -1.2}, "mean_basin_volumes_Å3": {"K": 19.4, "Ac": 21.6, "Re": 8.5, "O": 15.7}}, "structure": {"cell": {"a": 8.672}, "sites": [["K", "8c", 0.25, 0.25, 0.25], ["Ac", "4a", 0, 0, 0], ["Re", "4b", 0.5, 0.5, 0.5], ["O", "24e", 0.2837, 0, 0]], "relaxed_in": "r²SCAN", "starting_structure": "a calculated one from the Alexandria database"}, "ground_state": {"method": "r²SCAN", "program": "our DFT code", "energy_above_hull_meV_per_atom": 61, "magnetic_order": "none"}, "run_times": {"this_property": ["Our DFT code, r²SCAN single point with Bader charges (10 atoms, 6×6×6 k-mesh): 5 s on 4 vCPUs (AMD EPYC)."]}}